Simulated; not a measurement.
{"formula": "LaRuZn4", "space_group": "Cmmm", "property": "orbital make-up of the electronic states", "method": {"name": "r²SCAN, with Löwdin's projections of the states", "program": "our DFT code", "known_error": "In our tests on 61 crystals, our DFT code and VASP agreed within 0.05 eV on a centre and 1 point on a share nine times in ten, but another choice of orbitals often changes a share by 10 to 60% of itself, and typically moves a centre by 0.1 eV, or by 0.3 for an early metal's d and 0.7 for a metal's p."}, "notes": ["Our DFT code projects the states on free atoms' orbitals, made orthogonal by Löwdin's method, and our own script averages over energy, so counts and shares are approximate.", "A shell's centre is the mean energy of the middle 80% of its filled states, over all its element's atoms, and its marks are the means around their 10% and 90% points. Its count includes its share of the bonds, so a formally empty shell has one too.", "In our tests against measurement (in arXiv:1505.05245 and arXiv:2007.11150), r²SCAN put the d states of Zn and Cd 1.6 to 3.2 eV too high.", "Energies are from the Fermi level, and states are counted down to −12 eV, or −17 for La 5d and Zn 3d. A shell may have gaps between its marks, so its centre is a mean and needn't be a level. Weight in a distant band can pull a mark far out, and the centre too.", "Densities of states are of both spins, and are converged to about 5%, except beside narrow peaks and in dips. Those at the Fermi level are averaged over about 0.1 eV, so beside a steep edge they take in its tail.", "The d shell of La is wide enough to take in part of the neighbours' states, so its weight in the filled states and at the Fermi level can be too high.", "The f shell of La is empty in the free atom, so its count is mixed in from other states, and its weight in the filled states and at the Fermi level depends much on the projection."], "caution": "Some of these results are doubtful; see the notes after them.", "structure": {"cell": {"a": 5.397, "b": 8.508, "c": 5.253}, "sites": [["La", "2a", 0, 0, 0], ["Ru", "2d", 0, 0, 0.5], ["Zn", "4f", 0.25, 0.25, 0.5], ["Zn", "4l", 0, 0.5, 0.265]], "relaxed_in": "r²SCAN", "starting_structure": "a calculated one from the Alexandria database"}, "values": {"filled_shells": {"La 5d": {"electrons_per_atom": 2.7, "centre_eV": -2.36, "lower_mark_eV": -5.4, "upper_mark_eV": -0.4}, "La 4f": {"electrons_per_atom": 0.3, "centre_eV": -1.26, "lower_mark_eV": -3.2, "upper_mark_eV": -0.1}, "Ru 4d": {"electrons_per_atom": 7.8, "centre_eV": -2.12, "lower_mark_eV": -4.1, "upper_mark_eV": -0.9}, "Zn 3d": {"electrons_per_atom": 10.0, "centre_eV": -7.36, "lower_mark_eV": -7.9, "upper_mark_eV": -6.9}}, "states_at_the_fermi_level_per_eV_per_atom": 0.46, "mean_states_per_eV_per_atom_in_ranges_from_the_fermi_level": {"−1.5 to 0 eV": 0.49, "−0.3 to 0 eV": 0.5, "0 to 0.3 eV": 0.33, "0 to 1.5 eV": 0.35}, "shares_at_the_fermi_level_percent": {"Ru 4d": 30, "La 5d": 22, "La 4f": 6, "Zn 3d": 1, "the rest": 41}, "states_at_the_fermi_level_per_eV_per_atom_of_its_element": {"La 5d": 0.59, "La 4f": 0.17, "Ru 4d": 0.83, "Zn 3d": 0.006}}, "ground_state": {"method": "r²SCAN", "program": "our DFT code", "energy_above_hull_meV_per_atom": 107, "magnetic_order": "none"}, "notes_on_the_results": {"notes": ["Within 1.5 eV of the Fermi level the density of states, per eV and atom and averaged over about 0.1 eV, is highest (0.85) at the lower end of that range. Within 1.5 eV of the Fermi level it is lowest (0.27) at +0.75 eV.", "The rest of the states lies in shells that aren't named, such as most elements' outer s, or in no orbital, as between the atoms. At the Fermi level it is so large that the named shells are a poor description. Most metals' empty p shells aren't projected on, so their neighbours' counts and shares take in part of that weight."]}, "run_times": {"this_property": ["Our DFT code, r²SCAN single point with density of states (6 atoms, 448 k-points, 2,925-point k-mesh for the density of states): 20 s on 16 vCPUs (Intel Xeon)."]}}